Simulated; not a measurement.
{"formula": "PbLuCuS3", "space_group": "Cmcm", "property": "spin–orbit splittings at the band edges", "method": {"name": "r²SCAN with spin–orbit coupling", "program": "dft", "known_error": "In our tests on 11 semiconductors with no atom heavier than tellurium, r²SCAN's split-off energies were typically 5% under the measured ones (in Carrier and Wei, arXiv:cond-mat/0403409), while its gaps are usually too narrow, and its spin splittings have had only one test against measurement (Sakano et al., arXiv:1205.3005)."}, "notes": ["The bands, and so the gap, were made self-consistent with spin–orbit coupling, with no atom moved.", "The crystal has an inversion, which with time reversal keeps every level twofold, so no band's spins are split.", "Coordinates of k are in the reciprocal axes of the conventional cell.", "The remaining notes are on the crystal's structure and ground state.", "r²SCAN puts Cu's and Ag's filled d levels too high, so such a compound's gap is typically 0.6 to 1.1 eV too narrow, and can close.", "With spin–orbit coupling a gap in r²SCAN is usually too narrow, so it needn't be nearer the real one than the gap without."], "structure": {"cell": {"a": 3.87, "b": 12.977, "c": 10.029}, "sites": [["Pb", "4c", 0, 0.2484, 0.25], ["Lu", "4a", 0, 0, 0], ["Cu", "4c", 0, 0.5312, 0.25], ["S", "4c", 0, 0.9256, 0.25], ["S", "8f", 0, 0.3647, 0.5638]], "relaxed_in": "r²SCAN", "starting_structure": "a calculated one from the Open Quantum Materials Database"}, "values": {"r²SCAN_gap_without_the_coupling_eV": 1.69, "r²SCAN_gap_with_the_coupling_eV": 1.33, "valence_top_at": "zone-boundary point k = (0, 1, 0)", "conduction_bottom_at": "near k = (0.39, 1, 0)", "valence_spin_splitting_meV": 0, "valence_spin_splitting_coefficient_α_eV_Å": 0, "conduction_spin_splitting_meV": 0, "conduction_spin_splitting_coefficient_α_eV_Å": 0}, "ground_state": {"method": "r²SCAN", "program": "dft", "energy_above_hull_meV_per_atom": 0, "magnetic_order": "none"}, "notes_on_the_results": {"notes": ["Without the coupling, neither edge is a threefold level that lies clear of the other bands, so no split-off energy is given."]}, "run_times": {"this_property": ["r²SCAN+SOC single point with band energies (12 atoms, 48 k-points, with a search for the band edges over many further k-points): 10 s on 16 vCPUs (AMD EPYC)."]}}